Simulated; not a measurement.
{"formula": "Ba3In2As4", "space_group": "C2/c", "property": "spin–orbit splittings at the band edges", "method": {"name": "r²SCAN with spin–orbit coupling", "program": "dft", "known_error": "In our tests on 11 semiconductors with no atom heavier than tellurium, r²SCAN's split-off energies were typically 5% under the measured ones (in Carrier and Wei, arXiv:cond-mat/0403409), while its gaps are usually too narrow, and its spin splittings have had only one test against measurement (Sakano et al., arXiv:1205.3005)."}, "notes": ["The bands, and so the gap, were made self-consistent with spin–orbit coupling, with no atom moved.", "The crystal has an inversion, which with time reversal keeps every level twofold, so no band's spins are split.", "The remaining notes are on the crystal's structure and ground state.", "The gap in r²SCAN+rVV10 is typically 20 to 30% too narrow, by our tests."], "caution": "Some of these results are doubtful; see the notes after them.", "structure": {"cell": {"a": 14.335, "b": 11.154, "c": 7.217, "beta": 90.31}, "sites": [["Ba", "4e", 0, 0.0982, 0.25], ["Ba", "8f", 0.1232, 0.3716, 0.9581], ["In", "8f", 0.204, 0.1231, 0.5835], ["As", "8f", 0.114, 0.3266, 0.472], ["As", "8f", 0.1568, 0.0874, 0.9343]], "relaxed_in": "r²SCAN+rVV10", "starting_structure": "a calculated one from the Open Quantum Materials Database"}, "values": {"r²SCAN_gap_without_the_coupling_eV": 1.19, "r²SCAN_gap_with_the_coupling_eV": 1.15, "valence_top_at": "Γ", "conduction_bottom_at": "Γ", "valence_spin_splitting_meV": 0, "valence_spin_splitting_coefficient_α_eV_Å": 0, "conduction_spin_splitting_meV": 0, "conduction_spin_splitting_coefficient_α_eV_Å": 0}, "ground_state": {"method": "r²SCAN+rVV10", "program": "dft", "energy_above_hull_meV_per_atom": 0, "magnetic_order": "none"}, "notes_on_the_results": {"notes": ["Without the coupling, the valence edge at Γ has three levels within 328 meV. With it, the second pair of levels there lies 257 meV lower than the first, and the third 502 meV lower. The closest fit to one threefold level has a split-off energy of 299 meV. That doesn't count as a value, since levels so far apart may be unrelated, and fit by chance.", "Without the coupling, the conduction edge isn't a threefold level that lies clear of the other bands, so it gets no split-off energy."]}, "run_times": {"this_property": ["r²SCAN single point (18 atoms, 16 k-points): 18 s on 4 vCPUs (AMD EPYC).", "r²SCAN single point (18 atoms, 64 k-points): 11 s on 16 vCPUs (AMD EPYC).", "r²SCAN single point with band energies (18 atoms, 16 k-points, bands at 58 k-points): 24 s on 16 vCPUs (AMD EPYC).", "r²SCAN single point with band energies (18 atoms, 16 k-points, bands at 5 k-points): 15 s on 4 vCPUs (AMD EPYC).", "r²SCAN+SOC single point with band energies (18 atoms, 16 k-points, with a search for the band edges over many further k-points): 29 s on 16 vCPUs (AMD EPYC).", "Together these used 19 vCPU-minutes."]}}